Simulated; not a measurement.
{"formula": "LuCo2", "space_group": "Fd-3m", "property": "orbital make-up of the electronic states", "method": {"name": "r²SCAN, with Löwdin's projections of the states", "program": "our DFT code", "known_error": "In our tests on 61 crystals, our DFT code and VASP agreed within 0.05 eV on a centre and 1 point on a share nine times in ten, but another choice of orbitals often changes a share by 10 to 60% of itself, and typically moves a centre by 0.1 eV, or by 0.3 for an early metal's d and 0.7 for a metal's p."}, "notes": ["Our DFT code projects the states on free atoms' orbitals, made orthogonal by Löwdin's method, and our own script averages over energy, so counts and shares are approximate.", "A shell's centre is the mean energy of the middle 80% of its filled states, over all its element's atoms, and its marks are the means around their 10% and 90% points. Its count includes its share of the bonds, so a formally empty shell has one too.", "Energies are from the Fermi level, and states are counted down to −12 eV, or −17 for Lu 5d. A shell may have gaps between its marks, so its centre is a mean and needn't be a level. Weight in a distant band can pull a mark far out, and the centre too.", "Densities of states are of both spins, and are converged to about 5%, except beside narrow peaks and in dips. Those at the Fermi level are averaged over about 0.1 eV, so beside a steep edge they take in its tail.", "The rest of the states lies in shells that aren't named, such as most elements' outer s, or in no orbital, as between the atoms. Most metals' empty p shells aren't projected on, so their neighbours' counts and shares take in part of that weight.", "The d shell of Lu is wide enough to take in part of the neighbours' states, so its weight in the filled states and at the Fermi level can be too high.", "r²SCAN puts Lu's filled 4f levels too high, so their centre is too shallow.", "These states are calculated without spin–orbit coupling, which would split Lu 4f.", "The remaining notes are on the crystal's structure and ground state.", "r²SCAN can give a metal moments that are too large, or that the real one lacks, and can choose the wrong order."], "values": {"filled_shells": {"Lu 5d": {"electrons_per_atom": 2.4, "centre_eV": -2.6, "lower_mark_eV": -4.8, "upper_mark_eV": -0.7}, "Lu 4f": {"electrons_per_atom": 14.0, "centre_eV": -4.46, "lower_mark_eV": -4.5, "upper_mark_eV": -4.4}, "Co 3d": {"electrons_per_atom": 7.8, "centre_eV": -2.31, "lower_mark_eV": -3.9, "upper_mark_eV": -0.8}}, "states_at_the_fermi_level_per_eV_per_atom": 1.1, "mean_states_per_eV_per_atom_in_ranges_from_the_fermi_level": {"−1.5 to 0 eV": 1.11, "−0.3 to 0 eV": 1.11, "0 to 0.3 eV": 0.83, "0 to 1.5 eV": 0.86}, "shares_at_the_fermi_level_percent": {"Co 3d": 82, "Lu 5d": 9, "the rest": 8}, "states_at_the_fermi_level_per_eV_per_atom_of_its_element": {"Lu 5d": 0.31, "Lu 4f": 0.007, "Co 3d": 1.36}}, "structure": {"origin_choice": 2, "cell": {"a": 7.053}, "sites": [["Lu", "8a", 0.125, 0.125, 0.125], ["Co", "16d", 0.5, 0.5, 0.5]], "relaxed_in": "r²SCAN", "starting_structure": "a measured one from the Crystallography Open Database"}, "ground_state": {"method": "r²SCAN", "program": "our DFT code", "energy_above_hull_meV_per_atom": 0, "magnetic_order": "ferromagnetic"}, "repeats": [{"of": "the analysis of the shells", "report": ["Our own script projected VASP's r²SCAN states of our DFT code's structure on free atoms' orbitals, made orthogonal by Löwdin's method, so counts and shares are approximate.", "Filled states per atom, of the shells that this analysis covers, with their centre, and in brackets their mean energies around the 10% and the 90% mark: Lu 5d, 2.4 electrons at −2.58 eV (−4.81 to −0.73); Lu 4f, 14.0 electrons at −4.64 eV (−4.73 to −4.56); Co 3d, 7.8 electrons at −2.31 eV (−3.90 to −0.78).", "Energies are from the Fermi level, and states are counted down to −12 eV, or −17 for Lu 5d. A shell may have gaps between its marks, and a little weight in a distant band can pull either one far out. The d shell of Lu is wide enough to take in part of its neighbours' states, so its count can be too high."]}, {"of": "the analysis of the Fermi level", "report": ["Our own script projected VASP's r²SCAN states of our DFT code's structure on free atoms' orbitals, made orthogonal by Löwdin's method, so counts and shares are approximate.", "States at the Fermi level, per eV and per atom of each element: Lu 5d 0.307, Lu 4f 0.006 and Co 3d 1.362. So the states there are 9% Lu 5d, 82% Co 3d and 8% in other orbitals. The d shell of Lu is wide enough to take in part of its neighbours' states, so its share can be too high.", "All the states, of both spins, per eV and atom: 1.102 at the Fermi level. Below it they average 1.115 over 0.3 eV and 1.111 over 1.5 eV, and above it 0.824 and 0.861.", "Within 1.5 eV of the Fermi level, and averaged over about 0.1 eV, that density is highest (1.97) at −1.45 eV. It is lowest (0.34) at +0.45 eV."]}], "notes_on_the_results": {"notes": ["Within 1.5 eV of the Fermi level the density of states, per eV and atom and averaged over about 0.1 eV, is highest (1.98) at −1.45 eV. Within 1.5 eV of the Fermi level it is lowest (0.34) at +0.45 eV."]}, "run_times": {"this_property": ["Our DFT code, r²SCAN single point with density of states (6 atoms, 9×9×9 k-mesh, 16×16×16 k-mesh for the density of states, spin-polarised): 48 s on 4 vCPUs (AMD EPYC)."]}}